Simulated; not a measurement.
{"formula": "FrMnFeF6", "space_group": "Imma", "property": "a calculation that gave no result", "of": {"calculation": "magnetocrystalline anisotropy", "settings": {"functional": "r2SCAN", "self-consistent": false}}, "method": {"name": "magnetocrystalline anisotropy, for the crystal as relaxed in r²SCAN+U (U = 1.7 eV on Mn and 2.5 eV on Fe)", "program": "dft"}, "notes": ["The remaining notes are on the crystal's structure and ground state.", "Nearly all the compounds of Fr from which the hull is built are copies of like elements' compounds, so a missing competing phase is likelier than usual.", "In our tests on five chlorides and bromides, the gap in r²SCAN with a U was up to 1.5 eV too narrow. We have tested no fluoride, whose gap may be several eV too narrow.", "r²SCAN+U can choose the wrong magnetic order, or give one to a crystal that really has none."], "structure": {"cell": {"a": 7.544, "b": 7.519, "c": 10.63}, "sites": [["Fr", "4e", 0, 0.25, 0.6251], ["Mn", "4c", 0.25, 0.25, 0.25], ["Fe", "4a", 0, 0, 0], ["F", "4e", 0, 0.25, 0.3294], ["F", "4e", 0, 0.25, 0.9434], ["F", "16j", 0.1818, 0.0461, 0.1229]], "relaxed_in": "r²SCAN+U (U = 1.7 eV on Mn and 2.5 eV on Fe)", "starting_structure": "a guess, made by putting other elements into another crystal's structure, with its cell estimated from like compounds, by learned potentials and a fit to DFT's volumes"}, "ground_state": {"method": "r²SCAN+U", "program": "dft", "energy_above_hull_meV_per_atom": 0, "magnetic_order": "ferrimagnetic"}, "notes_on_the_results": {"notes": ["The anisotropy is not settled, since the spins' response to spin–orbit coupling comes out unstable. An unstable response may be the method's fault, or the calculated collinear order may be no minimum."]}, "run_times": {"this_calculation": ["r²SCAN single point with force-theorem magnetic anisotropy, stopped by an error, 3 runs (18 atoms, 48 k-points, spin-polarised): 40 s to 1.8 min each on 16 vCPUs (Intel Xeon), summing to 3.2 min."]}}